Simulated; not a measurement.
{"formula": "NbV2Ir", "space_group": "Ama2", "property": "Mössbauer parameters", "of": {"nucleus": "193Ir"}, "method": {"name": "r²SCAN", "program": "dft", "known_error": "These runs use's own PAW data, which differ from the ground state's."}, "notes": ["Spin–orbit coupling is left out, which can move the gradients at and beside Ir. In our tests it moved some heavy elements' by next to nothing, and Bi's in Bi₂Se₃ by over half."], "structure": {"cell": {"a": 4.892, "b": 6.943, "c": 6.935}, "sites": [["Nb", "4b", 0.25, 0.1283, 0], ["V", "4a", 0, 0, 0.3775], ["V", "4b", 0.25, 0.3774, 0.2477], ["Ir", "4b", 0.25, 0.2449, 0.624]], "relaxed_in": "r²SCAN", "starting_structure": "a calculated one from the Open Quantum Materials Database"}, "values": {"sites": {"Ir": {"isomer_shift_mm_per_s": 2.11, "quadrupole_splitting_mm_per_s": -0.21, "Vzz_1e21_V_per_m2": -1.35, "asymmetry": 0.03, "Vzz_axis": "at 22° to its shortest bond (to V)"}}}, "ground_state": {"method": "r²SCAN", "program": "dft", "energy_above_hull_meV_per_atom": 55, "magnetic_order": "none"}, "notes_on_the_results": {"notes": ["The parameters are for atoms at rest. Velocities are for the γ ray of 73 keV. The splitting has the sign of eQVzz, for the ground level's tabulated quadrupole moment Q of +751 mb (Stone, IAEA, INDC(NDS)-0833, 2021).", "By Löwdin's projections in the DFT code, Ir's d orbitals hold 7.84 electrons, and dxy + dx²−y² − (dxz + dyz)/2 − dz² is −0.01, with z along the axis of Vzz. These counts move charge from anions to cations, so they compare only between sites with like neighbours, and to about 0.03 electron. A positive imbalance makes Vzz more positive, but uneven p orbitals, which aren't counted, often outweigh it.", "The isomer shift is against Ir metal, from the density at the nucleus by a straight line that is fitted to the measured shifts of 7 sites. So few sites make the known error itself unsure, and five of them are complex ions, which we calculated in salts of our own choice."]}, "run_times": {"this_property": ["r²SCAN single point with electric field gradients (8 atoms, 3,380 k-points): 1.7 min on 4 vCPUs (Intel Xeon).", "r²SCAN single point with electric field gradients on a coarser k-mesh as a check (8 atoms, 1,458 k-points): 59 s on 4 vCPUs (Intel Xeon).", "r²SCAN single point (8 atoms, 700 k-points): 50 s on 4 vCPUs (AMD EPYC).", "Together these used 14 vCPU-minutes."]}}